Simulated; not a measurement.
{"title": "A matched pair for the selective deposition of Ru: Ru(EtCp)(NC₄H₄), with SiMe₂(NMe₂)₂ as the inhibitor, on TiN(100) and on SiO₂", "precursor": "Ru(EtCp)(NC₄H₄) [(ethylcyclopentadienyl)(pyrrolyl)ruthenium]", "inhibitor": "SiMe₂(NMe₂)₂ [bis(dimethylamino)dimethylsilane]", "co-reactant": "H₂ [hydrogen]", "series": ["Selective deposition: each precursor, after SiMe₂(NMe₂)₂ [bis(dimethylamino)dimethylsilane], on two surfaces. The first is bare TiN(100), and the second is amorphous SiO₂ with 4.1 OH per nm²", "Selective deposition: Ru(EtCp)(NC₄H₄) [(ethylcyclopentadienyl)(pyrrolyl)ruthenium], after each inhibitor, on two surfaces. The first is bare TiN(100), and the second is amorphous SiO₂ with 4.1 OH per nm²"], "method": "Plane-wave PAW DFT, on periodic slabs. Learned potentials quenched any glass and proposed the poses and paths, and r²SCAN+rVV10 refined the lowest, so it gives the structures, bond lengths and charges. The other functionals' energies are single points on those structures, with hybrids only where the slab has a gap. A lower pose or path may exist, and only a few sorts of first reaction were searched. On a layer those were up to three sorts at what is left of the surface, and one attack on the inhibitor.", "known_errors": "Such calculations failed our test of whether they predict a measured selectivity. A kinetic rule, which we fixed beforehand, turned their energies into a call of growth on one surface, on the other, or with no selectivity. It was right for 22 of 50 published cases (44%), where always saying “no selectivity” is right for 25. Of the 25 selective cases it got 6 and had 3 backwards, and it called 9 of the other 25 selective. Where all the functionals agreed it was right for 19 of 38. On 24 further cases it got 11, as does that same guess. This tests the slabs, the energies and that rule together, and says nothing of any one energy's accuracy. The simpler comparisons of rates that are given here weren't tested themselves, and neither they nor the methods' agreement should be read as a forecast of whether or where a film grows. Each surface is one small, ideal patch, which is taken to stay as it is. A rate is that of the most reactive site that was found, however scarce, so a face with few such sites can seem as reactive as one with many. Steps, grain boundaries, dirt, later reactions, the precursor's decomposition in the gas and the growth of nuclei are left out, so a ratio of first steps' rates isn't a film's selectivity. This method's transition states missed our check against measurements: r²SCAN+rVV10 put 18 of 19, mostly of small molecules on silicon and metals, lower against the gas than experiments do, and was off by 0.38 eV on average (76% of their mean size, or 3.7 decades in a rate at 250 °C), and rev-vdW-DF2 by 0.30 eV (59%). A second check judged r²SCAN+rVV10's mean errors by pass marks that we fixed beforehand. Its measurements are mostly of small molecules, and its desorptions mostly of weakly bound ones, near 200 K. The 55 free-energy barriers to desorption from metals were 22% off, mostly too high, which passes, but is no better than guessing one value for all (rev-vdW-DF2 was 30% off, mostly too low, and misses). Without Au and Ag r²SCAN+rVV10's error is 32%, which would miss. The 31 on bare oxides and graphite were 18% off, which passes (rev-vdW-DF2 was 29% off, and misses). The 20 prefactors of desorption were 1.5 decades off, mostly too high, which only just passes, but is no better than guessing one value for all. The 16 free-energy barriers to a first reaction on metals were 26% off, mostly too low, which misses (rev-vdW-DF2 was 26% off, mostly too low, and misses). The 14 free-energy barriers to a layer's decomposition on metals were 51% off, mostly too high, which misses, and is no better than guessing one value for all (rev-vdW-DF2 was 50% off, and misses). The worst was four times too high, in a perfect layer that left its fragments no free site, and 3 more layers gave no value. The 10 chances that a precursor reacts at a collision were 4.2 decades off, too high in 8, which misses, and is no better than guessing one value for all (rev-vdW-DF2 was 4.0 decades off, too high in 8, and misses). About half of those references are our estimates from the dose that saturates a face, whereas the calculation is for its best site. The 12 chances that H₂ or CH₄ reacts at a collision with a metal were 1.6 decades off, too high in 12, which passes (rev-vdW-DF2 was 1.0 decades off, too high in 10, and passes). The 43 full layers' densities were 27% off, which misses. On metals the outcome was right for 42 of 43 molecules that react on heating, and 18 of 27 that leave whole, which misses. Another 5 of its slowest cases hadn't ended. No rate was checked for a precursor of Mo, Ru or Hf, on a native oxide, or for any precursor on a layer. The SiO₂ slab isn't in its lowest form. The values here count from the slab as it was prepared, unless they say otherwise.", "definitions": "Energies are electronic ones, in eV, with no zero-point term. A binding energy, a top and a reaction energy count from the surface and the molecule apart, and are negative where they lie lower. A reaction's top is its highest saddle, or what stands in for one, and its products may lie higher still. Its barrier is that top above the whole molecule's bound state, as it's given. No barrier was searched between that state and the gas or a path's start, so the desorption barrier is taken as the binding's size. A reaction's values are those of the site where its path was followed, and its product may lie lower at another. A table of the fastest reaction's rates takes each method's own fastest at each temperature. But on a layer each reaction's way in from the gas was followed too, and gives the top where it's the harder step. A layer's loss counts from the intact layer, with any co-reactant apart. It's that of one of the better-held molecules, so a weaker one may go sooner, and the last ones later. A method that has no value for it is given r²SCAN+rVV10's in the fates. Those and the uptakes are a freshly dosed layer's, before any co-reactant. A star marks what is bound to the surface, and ·H a molecule or ligand that has taken up a hydrogen.", "rates": {"about": "Rates are by transition-state theory, from each named method's energies on r²SCAN+rVV10's structures, with a value for each temperature. The spread is the range of the methods' logarithms. rev-vdW-DF2 and optB88-vdW are close kin, so their agreement shows little. Gases are ideal, with their translation, rigid rotation, symmetry number and spin. Calculated vibrations are r²SCAN+rVV10's harmonic ones, of the whole molecule and of the surface's light atoms that it engages. A small imaginary one counts as real, and any under 50 cm⁻¹ is raised to that. Estimated vibrations come from a rule of ours, which turns a gas's rigid motions into soft vibrations and is fitted to calculated ones, so their prefactors are only typical ones. On 919 calculated states, most of them outside that fit, it misses the free energy's thermal part by 12% on average (about 13-fold in a rate at 280 °C), and by far more with bulky ligands, so it's shifted to match a like calculated state where there is one. For a bulky precursor that is bonded or reacting on an insulator's layer, that shift instead comes from fits of ours to how tightly its structure is held, made on about 4,000 calculated states. With each face left out in turn, they miss those states' thermal part by 5% on average (about threefold in a rate at 250 °C). They're less sure in the most crowded states, and at a top that is no saddle. On a conductor's layer the same fits are used, and are less sure, since they were made on insulators. They're corrected there by half of their mean miss on the clean face, for that precursor or else for others. Every site is taken to cover 0.2 nm², to match the calculated one, to ignore its neighbours and to trap each molecule that strikes it while it's empty. Desorption follows from that by detailed balance. “At once” marks a constant over kT/h, about 10¹³ s⁻¹, where this theory fails and no spread is given. A reaction's rate is how fast an unreacted site is converted for good, if that were its only reaction. A product can fall back until its by-product leaves, or until a further step uses it up, which is assumed to take a second. Only the time that a site spends unreacted is counted, unless a reaction's note says otherwise, so a rate can exceed that step's. A layer's group that leaves as a molecule counts as lost only once it's in the gas. An H atom that splits off an arriving molecule on a metal is assumed not to return. The rate includes the wait for a molecule, so it can't exceed the collisions, and methods that all reach that limit may still differ on the barrier. Tunnelling, other conformers and a weakly bound molecule's free gliding are left out, so the spread isn't the whole error. These are single steps on an ideal face, and not rates of growth.", "celsius": [150, 250, 350], "pressures_Pa": {"precursor": 10, "inhibitor": 100, "co-reactant": 100}}, "surfaces": {"TiN(100)": {"is": "bare TiN(100)", "work_function_eV": {"r²SCAN+rVV10": 2.79}}, "SiO₂": {"is": "amorphous SiO₂ with 4.1 OH per nm²", "note": "This is one patch of 1.5 nm² of one glass, whose sites differ from each other and from other patches'. It has strained small rings, and hollows about 5 Å deep.", "slab's_band_edges_from_the_vacuum_eV": {"r²SCAN+rVV10": {"highest_filled": -8.15, "lowest_empty": -1.93}, "HSE06-D3(BJ)": {"highest_filled": -9.09, "lowest_empty": -1.75}}}}, "precursor_on_the_clean_surfaces": {"TiN(100)": {"cell": "1.16 nm², 104 atoms before the gas, 3×3 k-points and 510 eV", "doubts": ["Some of these results are doubtful; see the notes after them."], "whole_molecule": {"held_by": "1 bond between its N and the face's Ti", "shortest_distances_Å": {"its N to the face's Ti": 2.24}, "bader_charge_of_the_bound_molecule_e": -0.11, "binding_energy_eV": {"r²SCAN+rVV10": -1.65, "rev-vdW-DF2": -1.42, "optB88-vdW": -1.66, "spread": "0.24 eV (15%)"}, "vibrations": "calculated", "desorption": {"log10_prefactor_per_second_at_250_C": 18.3, "log10_rate_constant_per_second": {"r²SCAN+rVV10": [-0.3, 3.2, 5.6], "rev-vdW-DF2": [2.3, 5.4, 7.4], "optB88-vdW": [-0.5, 5.5]}}}, "fastest_reaction_by_r²SCAN+rVV10_at_250_C": {"equation": "Ru(EtCp)(NC₄H₄) → Ru(EtCp)* + NC₄H₄*", "doubts": ["Its top is the highest structure on the lowest way through all that DFT's search calculated, and may be no true saddle.", "Some of these results are doubtful; see the notes after them."], "sort": "scission of its Ru–NC₄H₄ bond", "lengths_at_its_top_Å": {"Ru–N, parting": 2.97, "Ru–C, parting": 3.17}, "bader_charge_of_the_gas's_atoms_at_its_end_e": -0.99, "barrier_eV": {"r²SCAN+rVV10": 1.11, "rev-vdW-DF2": 1.14, "optB88-vdW": 1.07, "spread": "0.07 eV (6%)"}, "top_eV": {"r²SCAN+rVV10": -0.54, "rev-vdW-DF2": -0.28, "optB88-vdW": -0.59, "spread": "0.31 eV (57%)"}, "reaction_energy_eV": {"r²SCAN+rVV10": -2.56, "rev-vdW-DF2": -2.2, "optB88-vdW": -2.53, "spread": "0.36 eV (14%)"}, "vibrations": "calculated and estimated", "log10_prefactor_per_second_at_250_C": 13.2, "notes_on_the_results": {"doubts": ["An approximate top stands in for its transition state, so its rate is rough.", "A stretch of that way, between two like minima, has no located saddle, and a higher one may lie there.", "Its reaction energy is that of a lower form of the product, to which no way was calculated."]}}, "log10_rate_of_the_fastest_reaction_per_site_per_second": {"r²SCAN+rVV10": [2.6, 2.8], "rev-vdW-DF2": [-0.3, 1.0, 0.7], "optB88-vdW": [0.6, 2.9, 3.2]}, "other_reactions": [{"equation": "Ru(EtCp)(NC₄H₄) → C₁₁H₁₂NRu* + H*, by C–H scission, with the H going to the face's N", "doubts": ["Some of these results are doubtful; see the notes after them."], "r²SCAN+rVV10": {"reaction_energy_eV": -0.91}, "notes_on_the_results": {"doubts": ["At 250 °C its product mostly falls back.", "On its path the molecule comes near its periodic image, so the values include that contact."]}}, {"equation": "Ru(EtCp)(NC₄H₄) → C₁₁H₁₂NRu* + H*, by C–H scission, on the face's metal atoms", "doubts": ["Some of these results are doubtful; see the notes after them."], "r²SCAN+rVV10": {"top_eV": -0.53, "reaction_energy_eV": -1.63}, "notes_on_the_results": {"doubts": ["Its path passes through a minimum at -2.63 eV in r²SCAN+rVV10, and its rate includes the wait there, with another state's vibrations standing in for that minimum's."]}}, {"equation": "Ru(EtCp)(NC₄H₄) → Ru(NC₄H₄)* + EtCp*", "doubts": ["Some of these results are doubtful; see the notes after them."], "r²SCAN+rVV10": {"top_eV": 0.01, "reaction_energy_eV": -1.71}, "notes_on_the_results": {"doubts": ["Its path passes through a minimum at -2.60 eV in r²SCAN+rVV10, and its rate includes the wait there, with another state's vibrations standing in for that minimum's.", "On its path the molecule comes near its periodic image, so the values include that contact."]}}], "notes_on_the_results": {"doubts": ["The lowest pose, at -2.58 eV in r²SCAN+rVV10, has one of the molecule's own bonds open. It isn't taken as the bound molecule, as a reaction's path opens such a bond on its way. That can be easy, and a molecule that settles in that pose is held more firmly, and may face higher barriers, than is given."]}}, "SiO₂": {"cell": "1.45 nm², 101 atoms before the gas, 1×1 k-points and 540 eV", "whole_molecule": {"held_by": "2 hydrogen bonds between its N and the face's H", "shortest_distances_Å": {"its N to the face's H": 1.61}, "bader_charge_of_the_bound_molecule_e": 0.1, "binding_energy_eV": {"r²SCAN+rVV10": -1.49, "rev-vdW-DF2": -1.44, "optB88-vdW": -1.76, "HSE06-D3(BJ)": -1.63, "ωB97M-V": -1.49, "spread": "0.32 eV (21%)"}, "vibrations": "calculated", "desorption": {"log10_prefactor_per_second_at_250_C": 18.8, "log10_rate_constant_per_second": {"r²SCAN+rVV10": [2.0, 5.2, 7.4], "rev-vdW-DF2": [2.6, 7.8], "optB88-vdW": [-1.1, 2.7, 5.3], "HSE06-D3(BJ)": [0.4, 3.9, 6.3], "ωB97M-V": [2.0, 5.3, 7.4]}}}, "fastest_reaction_by_r²SCAN+rVV10_at_250_C": {"equation": "O–H* + Ru(EtCp)(NC₄H₄) → O–Ru(EtCp)* + pyrrole", "doubts": ["Its rate, and any one energy for its whole equation, let the by-product leave as the product takes its settled form, which has more bonds to the face. No barrier to that was searched for, so the rate is an upper limit."], "sort": "exchange of its NC₄H₄ with the face's O–H", "lengths_at_its_top_Å": {"O–H, parting": 1.65, "H–N, forming": 1.05, "Ru–O, forming": 2.64}, "barrier_eV": {"r²SCAN+rVV10": 1.04, "rev-vdW-DF2": 1.03, "optB88-vdW": 0.98, "HSE06-D3(BJ)": 1.23, "ωB97M-V": 1.16, "spread": "0.25 eV (24%)"}, "top_eV": {"r²SCAN+rVV10": -0.46, "rev-vdW-DF2": -0.41, "optB88-vdW": -0.78, "HSE06-D3(BJ)": -0.4, "ωB97M-V": -0.33, "spread": "0.45 eV (98%)"}, "reaction_energy_with_the_by_product_in_the_gas_eV": {"r²SCAN+rVV10": 0.42, "rev-vdW-DF2": 0.45, "optB88-vdW": 0.11, "HSE06-D3(BJ)": 0.37, "ωB97M-V": 0.42, "spread": "0.34 eV (81%)"}, "vibrations": "calculated", "log10_prefactor_per_second_at_250_C": 12.6, "notes_on_the_results": {"doubts": ["A path with a saddle 0.73 eV lower was passed over, for its poorer product or its other stages."]}}, "log10_rate_of_the_fastest_reaction_per_site_per_second": {"r²SCAN+rVV10": [-3.6, -0.5, 0.1], "rev-vdW-DF2": [-3.3, -0.7, -0.1], "optB88-vdW": [1.0, 2.6], "HSE06-D3(BJ)": [-4.6, -0.4, 0.3], "ωB97M-V": [-3.5, -0.5, -0.2]}, "other_reactions": [{"equation": "O–H* + Ru(EtCp)(NC₄H₄) → O–Ru(NC₄H₄)* + EtCpH", "doubts": ["Its rate, and any one energy for its whole equation, let the by-product leave as the product takes its settled form, which has more bonds to the face. No barrier to that was searched for, so the rate is an upper limit.", "Some of these results are doubtful; see the notes after them."], "r²SCAN+rVV10": {"reaction_energy_with_the_by_product_in_the_gas_eV": 1.74}, "notes_on_the_results": {"doubts": ["Another proposed path, which might be lower, came to nothing in DFT."]}}]}}, "inhibitor_on_the_clean_surfaces": {"TiN(100)": {"cell": "1.16 nm², 104 atoms before the gas, 3×3 k-points and 510 eV", "whole_molecule": {"held_by": "2 bonds between its N and the face's Ti", "shortest_distances_Å": {"its N to the face's Ti": 2.5}, "its_most_stretched_bond": "Si–N, by 4%", "bader_charge_of_the_bound_molecule_e": -0.07, "binding_energy_eV": {"r²SCAN+rVV10": -1.43, "rev-vdW-DF2": -1.17, "optB88-vdW": -1.4, "spread": "0.26 eV (18%)"}, "vibrations": "calculated", "desorption": {"log10_prefactor_per_second_at_250_C": 20.5, "log10_rate_constant_per_second": {"r²SCAN+rVV10": [4.8, 7.8, 9.8], "rev-vdW-DF2": [7.9, 10.3, 11.9], "optB88-vdW": [5.2, 8.2]}}}, "fastest_reaction_by_r²SCAN+rVV10_at_250_C": {"equation": "SiMe₂(NMe₂)₂ → SiMe₂(NMe₂)* + NMe₂*", "doubts": ["Some of these results are doubtful; see the notes after them."], "sort": "scission of its Si–NMe₂ bond", "lengths_at_its_top_Å": {"Si–N, parting": 2.28}, "bader_charge_of_the_gas's_atoms_at_its_end_e": 0.17, "barrier_eV": {"r²SCAN+rVV10": 0.98, "rev-vdW-DF2": 0.99, "optB88-vdW": 1.02, "spread": "0.04 eV (4%)"}, "top_eV": {"r²SCAN+rVV10": -0.45, "rev-vdW-DF2": -0.18, "optB88-vdW": -0.37, "spread": "0.27 eV (60%)"}, "reaction_energy_eV": {"r²SCAN+rVV10": -1.52, "rev-vdW-DF2": -1.19, "optB88-vdW": -1.42, "spread": "0.33 eV (22%)"}, "vibrations": "calculated", "notes_on_the_results": {"doubts": ["Its reaction energy is that of a lower form of the product, to which no way was calculated."]}}, "log10_rate_of_the_fastest_reaction_per_site_per_second": {"r²SCAN+rVV10": [-0.4, -0.8, -2.6], "rev-vdW-DF2": [-2.9, -3.6, -5.2], "optB88-vdW": [-1.0, -1.6, -3.3], "spread": [2.5, 2.8, 2.6]}, "other_reactions": [{"equation": "SiMe₂(NMe₂)₂ → C₆H₁₇N₂Si* + H*, by C–H scission, with the H going to the face's N", "r²SCAN+rVV10": {"reaction_energy_eV": -0.26}, "notes_on_the_results": {"doubts": ["At 250 °C its product mostly falls back."]}}, {"equation": "SiMe₂(NMe₂)₂ → C₆H₁₇N₂Si* + H*, by C–H scission, on the face's metal atoms", "r²SCAN+rVV10": {"top_eV": 0.14, "reaction_energy_eV": -1.25}}]}, "SiO₂": {"cell": "1.45 nm², 101 atoms before the gas, 1×1 k-points and 540 eV", "whole_molecule": {"held_by": "2 hydrogen bonds between its N and the face's H", "shortest_distances_Å": {"its N to the face's H": 1.6}, "bader_charge_of_the_bound_molecule_e": 0.17, "binding_energy_eV": {"r²SCAN+rVV10": -1.3, "rev-vdW-DF2": -1.23, "optB88-vdW": -1.45, "HSE06-D3(BJ)": -1.28, "ωB97M-V": -1.21, "spread": "0.24 eV (18%)"}, "vibrations": "calculated", "desorption": {"log10_prefactor_per_second_at_250_C": 20.2, "log10_rate_constant_per_second": {"r²SCAN+rVV10": [8.5, 10.3], "rev-vdW-DF2": [6.5, 9.1, 10.9], "optB88-vdW": [3.9, 7.0, 9.1], "HSE06-D3(BJ)": [5.9, 8.6, 10.4], "ωB97M-V": [6.7, 9.3, 11.0]}}}, "fastest_reaction_by_r²SCAN+rVV10_at_250_C": {"equation": "O–H* + SiMe₂(NMe₂)₂ → O–SiMe₂(NMe₂)* + HNMe₂", "sort": "exchange of its NMe₂ with the face's O–H", "lengths_at_its_top_Å": {"O–H, parting": 1.95, "H–N, forming": 1.02, "Si–O, forming": 2.2}, "barrier_eV": {"r²SCAN+rVV10": 0.5, "rev-vdW-DF2": 0.55, "optB88-vdW": 0.45, "HSE06-D3(BJ)": 0.6, "ωB97M-V": 0.35, "spread": "0.25 eV (50%)"}, "top_eV": {"r²SCAN+rVV10": -0.8, "rev-vdW-DF2": -0.68, "optB88-vdW": -0.99, "HSE06-D3(BJ)": -0.69, "ωB97M-V": -0.86, "spread": "0.31 eV (39%)"}, "desorption_barrier_of_the_by_product_eV": {"r²SCAN+rVV10": 0.41, "rev-vdW-DF2": 0.37, "optB88-vdW": 0.54, "HSE06-D3(BJ)": 0.41, "ωB97M-V": 0.45, "spread": "0.17 eV (41%)"}, "vibrations": "calculated", "log10_prefactor_per_second_at_250_C": 11.3}, "log10_rate_of_the_fastest_reaction_per_site_per_second": {"r²SCAN+rVV10": [3.6, 2.3, 1.4], "rev-vdW-DF2": [2.3, 1.2, 0.4], "optB88-vdW": [4.6, 4.1, 2.9], "HSE06-D3(BJ)": [2.3, 1.2, 0.4], "ωB97M-V": [4.4, 2.9, 1.8], "spread": [2.3, 2.9, 2.5]}}}, "inhibitor_layers": {"TiN(100)": {"form": "a layer of SiC₄H₁₂N and C₂H₆N from SiMe₂(NMe₂)₂, held by Si–N and N–Ti bonds (SiMe₂(NMe₂)₂ → SiC₄H₁₂N* + C₂H₆N*)", "molecules_in_the_cell": 2, "molecules_per_nm2": 1.1, "height_Å": 4.0, "bonds_to_the_face_of_its_largest_fragment": {"Si–N": {"for_each_molecule": 1.0, "mean_Å": 1.73}, "N–Ti": {"for_each_molecule": 1.0, "mean_Å": 2.36}}, "share_of_the_face_hidden_from_above": 0.72, "widest_opening_from_above_Å": 2.9, "widest_opening_with_one_missing_Å": 9.0, "energy_of_adding_the_first_eV": {"r²SCAN+rVV10": -1.53, "rev-vdW-DF2": -1.19, "optB88-vdW": -1.41, "spread": "0.34 eV (22%)"}, "loss_by_heat": {"equation": "C₄H₁₂NSi* → CH₃* + C₃H₉NSi*", "doubts": ["Only the scission of one of each molecule's Si–C bonds was searched. Its other bonds may part far sooner.", "Some of these results are doubtful; see the notes after them."], "top_eV": {"r²SCAN+rVV10": 1.71, "rev-vdW-DF2": 1.73, "optB88-vdW": 1.75, "spread": "0.04 eV (2%)"}, "reaction_energy_eV": {"r²SCAN+rVV10": 1.44, "rev-vdW-DF2": 1.49, "optB88-vdW": 1.44, "spread": "0.05 eV (3%)"}, "vibrations": "calculated and estimated", "log10_rate_of_crossing_its_top_per_molecule_per_second": {"r²SCAN+rVV10": [-7.1, -3.3, -0.7], "rev-vdW-DF2": [-7.4, -3.5, -0.9], "optB88-vdW": [-7.6, -3.6, -1.0], "spread": [0.5, 0.3, 0.3]}, "notes_on_the_results": {"doubts": ["By r²SCAN+rVV10 at 250 °C its product mostly falls back, so its rate of crossing is an upper limit on its decomposing by this path.", "In C₄H₁₂NSi* → CH₃* + C₃H₉NSi* nothing was followed to the gas. Its products lie where the path ended, which may be far above their lowest places. So the molecule may decompose nearly as fast as it crosses that top."]}}, "loss_by_H₂": {"equation": "C₄H₁₂NSi* + H₂ → C₄H₁₃NSi + H*", "top_eV": {"r²SCAN+rVV10": 2.3, "rev-vdW-DF2": 2.22, "optB88-vdW": 2.23, "spread": "0.08 eV (3%)"}, "reaction_energy_with_the_by_product_in_the_gas_eV": {"r²SCAN+rVV10": 2.09, "rev-vdW-DF2": 1.86, "optB88-vdW": 2.05, "spread": "0.23 eV (11%)"}, "vibrations": "calculated", "log10_rate_per_molecule_per_second": {"r²SCAN+rVV10": [-24.6, -19.1, -15.4], "rev-vdW-DF2": [-23.7, -18.4, -14.8], "optB88-vdW": [-23.7, -18.4, -14.8], "spread": [0.9, 0.7, 0.6]}, "notes_on_the_results": {"doubts": ["Bonds other than its own changed too, and the energies include that."]}}}, "SiO₂": {"form": "a layer of SiC₄H₁₂N from SiMe₂(NMe₂)₂, held by Si–O bonds, in place of some of the face's H (SiMe₂(NMe₂)₂ + H* → SiC₄H₁₂N* + C₂H₇N)", "molecules_in_the_cell": 3, "molecules_per_nm2": 2.1, "height_Å": 3.8, "bonds_to_the_face": {"Si–O": {"for_each_molecule": 1.0, "mean_Å": 1.68}}, "share_of_the_face_hidden_from_above": 0.74, "widest_opening_from_above_Å": 4.0, "widest_opening_with_one_missing_Å": 6.1, "face's_protons_left_in_the_cell": {"O–H": 3}, "energy_of_adding_the_first_eV": {"r²SCAN+rVV10": -1.47, "rev-vdW-DF2": -1.4, "optB88-vdW": -1.56, "HSE06-D3(BJ)": -1.49, "ωB97M-V": -1.41, "spread": "0.16 eV (11%)"}, "loss_by_heat": {"equation": "C₄H₁₂NOSi* + H* → C₄H₁₃NOSi", "doubts": ["Some of these results are doubtful; see the notes after them."], "top_eV": {"r²SCAN+rVV10": 2.06, "rev-vdW-DF2": 1.89, "optB88-vdW": 1.96, "HSE06-D3(BJ)": 2.03, "ωB97M-V": 2.03, "spread": "0.17 eV (8%)"}, "reaction_energy_with_the_by_product_in_the_gas_eV": {"r²SCAN+rVV10": 2.52, "rev-vdW-DF2": 2.26, "optB88-vdW": 2.59, "HSE06-D3(BJ)": 2.54, "ωB97M-V": 2.56, "spread": "0.33 eV (13%)"}, "vibrations": "calculated", "log10_rate_per_molecule_per_second": {"r²SCAN+rVV10": [-11.2, -6.6, -3.4], "rev-vdW-DF2": [-4.9, -2.0], "optB88-vdW": [-10.5, -2.6], "HSE06-D3(BJ)": [-10.9, -6.3, -3.2], "ωB97M-V": [-10.9, -6.3, -3.2]}, "notes_on_the_results": {"doubts": ["Another proposed path, which might be lower, came to nothing in DFT.", "A path with a saddle 0.22 eV lower was passed over, for its poorer product or its other stages.", "The layer is crowded, in that its weakest molecule gains 0.5 eV less than a lone one in r²SCAN+rVV10. Any one molecule's loss can relieve that, so a fast loss may only thin the layer."]}}, "loss_by_H₂": {"equation": "C₄H₁₂NSi* + H₂ → C₄H₁₃NSi + H*", "doubts": ["Some of these results are doubtful; see the notes after them."], "top_eV": {"r²SCAN+rVV10": 2.58, "rev-vdW-DF2": 2.46, "optB88-vdW": 2.59, "HSE06-D3(BJ)": 2.54, "ωB97M-V": 2.76, "spread": "0.30 eV (12%)"}, "reaction_energy_with_the_by_product_in_the_gas_eV": {"r²SCAN+rVV10": 1.38, "rev-vdW-DF2": 1.21, "optB88-vdW": 1.52, "HSE06-D3(BJ)": 1.34, "ωB97M-V": 1.49, "spread": "0.31 eV (22%)"}, "vibrations": "calculated", "log10_rate_per_molecule_per_second": {"r²SCAN+rVV10": [-27.7, -21.8, -17.7], "rev-vdW-DF2": [-26.4, -20.7, -16.8], "optB88-vdW": [-27.9, -21.9, -17.8], "HSE06-D3(BJ)": [-27.3, -21.4, -17.4], "ωB97M-V": [-30.0, -23.6, -19.2], "spread": [3.6, 2.9]}, "notes_on_the_results": {"doubts": ["The layer is crowded, in that its weakest molecule gains 0.5 eV less than a lone one in r²SCAN+rVV10. Any one molecule's loss can relieve that, so a fast loss may only thin the layer."]}}}}, "precursor_on_a_full_layer": {"TiN(100)": {"note": "These take the layer as given, though r²SCAN+rVV10 doesn't show it to stay at 350 °C.", "cell": "1.78 nm², with 214 atoms in the slab and its layer, 2×2 k-points and a cutoff of 510 eV", "not_searched": ["The clean face's reaction Ru(EtCp)(NC₄H₄) → Ru(NC₄H₄)* + EtCp* wasn't searched here.", "The clean face's reaction Ru(EtCp)(NC₄H₄) → C₁₁H₁₂NRu* + H*, by C–H scission, with the H going to the face's N wasn't searched here.", "The products of scission of its Ru–NC₄H₄ bond didn't keep their bonds as DFT relaxed them."], "whole_molecule": {"held_by": "no bond or hydrogen bond, going by distances", "height_of_its_Ru_above_the_undisturbed_layer's_highest_heavy_atom_Å": 2.3, "bader_charge_of_the_bound_molecule_e": 0.0, "binding_energy_eV": {"r²SCAN+rVV10": -0.71, "rev-vdW-DF2": -0.54, "optB88-vdW": -0.8, "spread": "0.26 eV (37%)"}, "vibrations": "estimated", "desorption": {"log10_prefactor_per_second_at_250_C": 18.0, "log10_rate_constant_per_second": {"r²SCAN+rVV10": [10.8, 12.2, "at once"], "rev-vdW-DF2": [12.9, "at once", "at once"], "optB88-vdW": [9.7, 11.3, 12.4], "spread": [3.2, null, null]}}}, "fastest_reaction_by_r²SCAN+rVV10_at_250_C": {"equation": "Ru(EtCp)(NC₄H₄) → C₁₁H₁₂NRu* + H*, by C–H scission, on the face's metal atoms", "doubts": ["Some of these results are doubtful; see the notes after them."], "sort": "scission of one of its C–H bonds on the face's metal atoms", "lengths_at_its_top_Å": {"C–H, parting": 1.75}, "barrier_eV": {"r²SCAN+rVV10": 1.75, "rev-vdW-DF2": 1.85, "optB88-vdW": 1.79, "spread": "0.10 eV (6%)"}, "reaction_energy_eV": {"r²SCAN+rVV10": 0.43, "rev-vdW-DF2": 0.82, "optB88-vdW": 0.42, "spread": "0.40 eV (93%)"}, "vibrations": "estimated", "log10_prefactor_per_second_at_250_C": 11.2, "notes_on_the_results": {"doubts": ["By r²SCAN+rVV10 at 250 °C its H could return within a second, so its rate holds only if that H is carried off.", "Its saddle wasn't followed down to the reactants and the products."]}}, "log10_rate_of_the_fastest_reaction_per_site_per_second": {"r²SCAN+rVV10": [-14.6, -12.3, -10.8], "rev-vdW-DF2": [-17.8, -14.9, -13.0], "optB88-vdW": [-13.8, -10.3]}}}, "precursor_on_a_layer_with_one_molecule_missing": {"TiN(100)": {"note": "These take the layer as given, though r²SCAN+rVV10 doesn't show it to stay at 350 °C.", "cell": "1.78 nm², with 187 atoms in the slab and its layer, 2×2 k-points and a cutoff of 510 eV", "not_searched": ["No further reaction was searched, since in the learned potential the precursor reacts freely with the face itself."], "whole_molecule": {"held_by": "bonding of its Ru to the face's N and bonding of its N to the face's Ti", "shortest_distances_Å": {"its N to the face's Ti": 2.21, "its Ru to the face's N": 2.04}, "height_of_its_Ru_above_the_undisturbed_layer's_highest_heavy_atom_Å": -1.0, "bader_charge_of_the_bound_molecule_e": -0.67, "binding_energy_eV": {"r²SCAN+rVV10": -2.64, "rev-vdW-DF2": -2.34, "optB88-vdW": -2.69, "spread": "0.35 eV (13%)"}, "vibrations": "estimated", "desorption": {"log10_prefactor_per_second_at_250_C": 18.1, "log10_rate_constant_per_second": {"r²SCAN+rVV10": [-12.3, -6.5, -2.5], "rev-vdW-DF2": [-8.7, -3.6, -0.1], "optB88-vdW": [-12.9, -6.9, -2.9], "spread": [4.2, 3.3, 2.8]}}}, "fastest_reaction_by_r²SCAN+rVV10_at_250_C": {"equation": "Ru(EtCp)(NC₄H₄) → C₁₁H₁₂NRu* + H*, by C–H scission, on the face's metal atoms", "sort": "scission of one of its C–H bonds on the face's metal atoms", "lengths_at_its_top_Å": {"C–H, parting": 1.52}, "barrier_eV": {"r²SCAN+rVV10": 1.83, "rev-vdW-DF2": 1.83, "optB88-vdW": 1.85, "spread": "0.02 eV (1%)"}, "reaction_energy_eV": {"r²SCAN+rVV10": -2.53, "rev-vdW-DF2": -2.14, "optB88-vdW": -2.45, "spread": "0.39 eV (15%)"}, "vibrations": "estimated", "log10_prefactor_per_second_at_250_C": 12.2}, "log10_rate_of_the_fastest_reaction_per_site_per_second": {"r²SCAN+rVV10": [-8.1, -4.3, -1.6], "rev-vdW-DF2": [-8.2, -4.3, -1.7], "optB88-vdW": [-8.5, -4.5, -1.8], "spread": [0.4, 0.2, 0.2]}}}, "comparison": {"about": "These are calculated steps on ideal slabs, and no forecast of whether or where a film grows, even where the methods agree. A rule that we built on such steps called 22 of 50 published cases of selective deposition rightly (44%), where always saying “no selectivity” gets 25. What follows comes from the same states as the rates above. The precursor's uptake is how often an empty site gains it for at least a second. Where the bound molecule stays that long, every collision is assumed to count, less any that a calculated saddle before that state turns back. Otherwise it's the collisions times the chance of its likeliest reaction that leaves its central atom there. It has a range where a product can fall back or carry that atom off, or where the whole molecule, if it ignored its neighbours, would fill most sites but leaves within a second, as the further step that uses that state up takes a second or no time. Where r²SCAN+rVV10 has a by-product leave within that second, its calculated exit is the further step, and gives no range. By our own criterion the inhibitor stays where a lone molecule takes the layer's form within 100 s at 100 Pa, and then can't return to the gas within a second. A form that loses an H to a metal, or an acidic one to a bare metallic nitride's N or a metal's adsorbed O (whose hop to the metal is assumed), stays instead unless it's over 0.2 eV uphill in free energy, with that H adsorbed or gone as H₂ at 0.1 Pa, and always where we lack the H's energy. The layer is then taken to be complete, unless heat removes one of its molecules, or takes one over the top of a scission on a metal (other than a β hydrogen's), within a second, which may only thin it, and the precursor then has no rate. Nor has it where a form that wouldn't last crosses such a top, or loses one of two fragments other than H, sooner than it returns to the gas. Otherwise, where no form stays the surface is taken to be clean, though a few molecules may still break there, and where only another form does, whose layer wasn't calculated, the precursor has no rate. A layer is full by our own cut-off on what a further molecule gains, and a missing molecule's site is as it was before the inhibitor came. Further bonds, cross-links and reactions of a molecule's leftover ligands are left out, and only a few sorts of loss were searched. A form that has given off a by-product is assumed not to return, though on a hydroxylated oxide it might, by taking a neighbouring OH's proton.", "the_inhibitor's_fate": {"TiN(100)": {"note": "These leave out a possible way of decomposing, which wasn't searched.", "r²SCAN+rVV10": ["stays", "stays", "doesn't stay"], "rev-vdW-DF2": ["reacts too slowly to stay", "doesn't stay", "doesn't stay"], "optB88-vdW": ["stays", "stays", "doesn't stay"]}, "SiO₂": {"r²SCAN+rVV10": ["stays", "stays", "stays"], "rev-vdW-DF2": ["stays", "stays", "stays"], "optB88-vdW": ["stays", "stays", "stays"], "HSE06-D3(BJ)": ["stays", "stays", "stays"], "ωB97M-V": ["stays", "stays", "stays"]}}, "log10_of_the_precursor's_uptake_on_TiN(100)_over_that_on_SiO₂": {"without the inhibitor": {"r²SCAN+rVV10": ["0.0 to 5.6", 4.6, 3.6], "rev-vdW-DF2": ["-0.8 to 5.1", 3.3, 2.1], "optB88-vdW": [0.0, "0.0 to 1.6", 1.3], "spread": [5.6, 4.6, 2.3]}}, "at_250_C": {"the inhibitor": "By r²SCAN+rVV10, on TiN(100) the inhibitor stays, and on SiO₂ it stays. On TiN(100) the layer may decompose far sooner than calculated, by a scission that wasn't searched. On TiN(100) each of its molecules keeps a reactive group on its Si, whose further reactions are left out. On SiO₂ one more molecule would still lower the free energy, by up to 0.5 eV, so a real layer may be denser, and may block better. On SiO₂ each of its molecules keeps a reactive group on its Si, whose further reactions are left out. By rev-vdW-DF2, on TiN(100) it doesn't stay.", "without the inhibitor": "By r²SCAN+rVV10, on TiN(100) the precursor is taken up by reacting (Ru(EtCp)(NC₄H₄) → C₁₁H₁₂NRu* + H*, by C–H scission, on the face's metal atoms), at about 10^4 s⁻¹. On TiN(100) the uptake is that into a deep minimum on that path, from which the rest of the reaction can be far slower. On TiN(100) that holds only if the H that it loses doesn't return. On SiO₂ the precursor is taken up by reacting (O–H* + Ru(EtCp)(NC₄H₄) → O–Ru(EtCp)* + pyrrole), at about 10^0 s⁻¹. On SiO₂ part of that reaction's way has no calculated top, so the rate may be too high. On SiO₂ that reaction may have an easier way than the one that is given, so the rate may be too low. Its calculated uptake is at least tenfold faster on TiN(100) by r²SCAN+rVV10 and rev-vdW-DF2, but left undecided between the two by optB88-vdW. It's over 1 s⁻¹ on both by optB88-vdW."}}, "run_times": {"about": "Measured hours of all the calculations that this pair draws on, most of which other records share. A card is a GPU.", "programs": ["dft", "dft", "PET-MAD-S 1.6.0", "dft-python", "simple-dftd3 1.7"], "r²SCAN+rVV10": {"core_hours": 3628.64}, "rev-vdW-DF2": {"core_hours": 156.39}, "optB88-vdW": {"core_hours": 180.56}, "HSE06-D3(BJ)": {"core_hours": 66.82, "card_hours": 0.07}, "ωB97M-V": {"core_hours": 385.35, "card_hours": 0.12}, "searches, and other runs": {"core_hours": 893.63, "card_hours": 0.28}}}